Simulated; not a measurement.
{"formula": "Na2Zn(SeO4)2·2H2O", "space_group": "P-1", "property": "spin–orbit splittings at the band edges", "method": {"name": "r²SCAN with spin–orbit coupling", "program": "dft", "known_error": "In our tests on 11 semiconductors with no atom heavier than tellurium, r²SCAN's split-off energies were typically 5% under the measured ones (in Carrier and Wei, arXiv:cond-mat/0403409), while its gaps are usually too narrow, and its spin splittings have had only one test against measurement (Sakano et al., arXiv:1205.3005)."}, "notes": ["The bands, and so the gap, were made self-consistent with spin–orbit coupling, with no atom moved.", "The crystal has an inversion, which with time reversal keeps every level twofold, so no band's spins are split.", "Coordinates of k are in the reciprocal axes of the conventional cell.", "The remaining notes are on the crystal's structure and ground state.", "The gap in r²SCAN is typically 20 to 30% too narrow, by our tests."], "structure": {"cell": {"a": 5.543, "b": 5.935, "c": 7.137, "alpha": 108.23, "beta": 98.67, "gamma": 107.84}, "sites": [["Na", "2i", 0.3435, 0.7195, 0.25], ["Zn", "1a", 0, 0, 0], ["H", "2i", 0.0805, 0.1536, 0.7026], ["H", "2i", 0.1407, 0.124, 0.3893], ["Se", "2i", 0.3291, 0.6639, 0.7597], ["O", "2i", 0.0713, 0.9599, 0.271], ["O", "2i", 0.0819, 0.6595, 0.8664], ["O", "2i", 0.2847, 0.3635, 0.6277], ["O", "2i", 0.3486, 0.8297, 0.6155], ["O", "2i", 0.3994, 0.229, 0.0509]], "relaxed_in": "r²SCAN", "starting_structure": "a measured one from the Crystallography Open Database"}, "values": {"r²SCAN_gap_without_the_coupling_eV": 4.1, "r²SCAN_gap_with_the_coupling_eV": 4.1, "valence_top_at": "zone-boundary point k = (0, 0.5, −0.5)", "conduction_bottom_at": "Γ", "valence_spin_splitting_meV": 0, "valence_spin_splitting_coefficient_α_eV_Å": 0, "conduction_spin_splitting_meV": 0, "conduction_spin_splitting_coefficient_α_eV_Å": 0}, "ground_state": {"method": "r²SCAN", "program": "dft", "energy_above_hull_meV_per_atom": 0, "magnetic_order": "none"}, "notes_on_the_results": {"notes": ["Without the coupling, neither edge is a threefold level that lies clear of the other bands, so no split-off energy is given."]}, "run_times": {"this_property": ["r²SCAN+SOC single point with band energies (19 atoms, 48 k-points, with a search for the band edges over many further k-points): 18 s on 16 vCPUs (AMD EPYC)."]}}